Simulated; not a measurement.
{"formula": "BaPt2O4", "space_group": "I4_1/a", "property": "optical response and colour of a metal", "method": {"name": "r²SCAN", "program": "dft", "known_error": "In our tests on 21 metals, its reflectance near 633 nm missed the measured one by 4 percentage points in the median, but by 19 to 28 in copper, TiN and AuAl₂, and in an earlier test by 38 in VN."}, "notes": ["The spectrum is that of independent particles, without local fields or spin–orbit coupling. The free electrons' damping isn't calculated, but taken as 0.1 eV. The transitions between bands are smeared by 0.1 eV, and their lifetimes, which would smooth peaks and dips, are left out.", "A reflectance is a flat surface's at normal incidence, and the colour is that of its mirror reflection in daylight. They and ε are means over polarisations. The film is free-standing and has that mean ε, and the sunlight is AM1.5G. The sphere is far smaller than the wavelength, and a value for a range is a mean over photon energy. The dip is the lowest clear local minimum from 390 to 750 nm, and its place is only rough.", "The lowest plasmon is taken as the first energy at which ε₁ rises through zero with an ε₂ under 2, or under 5 if that zero is sharp. The strongest peak of energy loss can lie far higher."], "caution": "The crystal's structure or ground state is in some doubt; see the notes after the results.", "values": {"unscreened_plasma_energy_of_free_electrons_eV": 1.87, "least_unscreened_plasma_energy_over_polarisations_eV": 1.75, "polarisation_of_plasmon_and_onset": "along c", "lowest_plasmon_eV": 1.82, "interband_onset_eV": null, "width_of_clear_window_above_plasmon_eV": 1.33, "reflectance_percent": {"450 nm": 16, "550 nm": 7, "633 nm": 3, "650 nm": 4}, "permittivity_at_633_nm": {"ε1": 1.3, "ε2": 0.71}, "dip_in_reflectance": {"wavelength_nm": 630, "reflectance_percent": 3}, "interband_ε2": {"0.5 eV": 65, "0.75 eV": 19, "1 eV": 9.0, "1.25 eV": 4.0, "1.5 eV": 1.7, "2 eV": 0.62, "3 eV": 1.5, "5 eV": 3.7}, "colour_CIELAB": {"L*": 32, "a*": -2, "b*": -24, "C*": 24}, "sunlight_absorbed_by_an_opaque_piece_percent": 61, "daylight_through_a_10_nm_film_percent": 93, "width_of_hyperbolic_range_eV": 0.0, "absorption_of_a_small_sphere_in_water_um2_per_um3": {"400 to 700 nm": 4.6, "700 to 1350 nm": 30}, "mean_interband_ε2_from_800_to_2500_nm": 15}, "structure": {"origin_choice": 2, "cell": {"a": 6.309, "c": 10.385}, "sites": [["Ba", "4a", 0, 0.25, 0.125], ["Pt", "8d", 0, 0, 0.5], ["O", "16f", 0.1549, 0.0111, 0.3355]], "relaxed_in": "r²SCAN", "starting_structure": "a calculated one from the Alexandria database"}, "ground_state": {"method": "r²SCAN", "program": "dft", "energy_above_hull_meV_per_atom": 37, "magnetic_order": "none"}, "notes_on_the_results": {"notes": ["The free electrons' plasma energy is 1.87 eV (1.7 across c and 2.1 along c). The plasmon is given for light polarised along c, where the crystal conducts best. That polarisation's ε₁ first rises through zero at 0.25 eV, but with an ε₂ of 75 that is too damped to count as a plasmon. The lowest zero that is sharp, or has little loss, is the plasmon at 1.82 eV. By axis, the lowest plasmons are: 1.74 eV (a zero at 0.20 eV is too damped) across c and 1.82 eV (a zero at 0.25 eV is too damped) along c.", "Up to 8 eV, the mean ε₂ of the transitions between bands has local peaks of 6.8 at 3.9 eV and 5.7 at 6.9 eV. For light polarised along c, the ε₂ of the transitions between bands is already over 1 at 0.3 eV, the lowest energy that is looked at, so no onset is given. But it falls under 1 higher up. Counting only energies below 5 eV, it stays there longest from 1.66 eV, and that stretch ends at 3.15 eV. It stays under 1 from the plasmon up to 3.15 eV, which is a clear window of 1.33 eV.", "At 633 nm, depending on the polarisation, it reflects 3% across c and 1% along c, a contrast of 2 points.", "Between 0.5 and 5 eV, a small sphere of it in water absorbs with its most prominent peak at 1.49 eV, where its cross-section for each volume is 75 μm² per μm³ and ε is −3.7 + 1.6i for the polarisation that absorbs most. The sphere's plasmon needs ε₁ near −3.5 and a small ε₂.", "From 7.42 eV to 7.78 eV, ε₁ is negative for one polarisation and positive for another, and that is the widest of several such stretches. But to count as hyperbolic it has to be larger in size than ε₂ in both, and no such range is 0.05 eV wide. Within that stretch it comes nearest at 7.52 eV, where ε is 2.0 + 3.6i across c and −0.26 + 4.8i along c.", "The remaining notes are on the crystal's structure and ground state.", "The crystal lies 37 meV per atom above another structure of this formula, one from our own calculations in space group P-1."]}, "run_times": {"this_property": ["r²SCAN single point with independent-particle optics (14 atoms, 300 k-points, 150-point k-mesh for the optics, 166 bands, k·p interpolation between the k-points): 94 s on 4 vCPUs (AMD EPYC)."]}}